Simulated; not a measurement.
{"series": "Ions by the loss of OAc from Zn(OAc)X, in the gas", "what_changes": "the ligand X", "about": "These values are gathered from the members' own records, and the series may have further members that aren't given here. A pair of members is compared in the methods that have both. The methods disagree on it if two put it in opposite orders, each by more than any stated margin, and it's otherwise too close to tell if one is within that margin. Signs are counted likewise. A percentage is null where the mean size is within the margin. Agreement between methods doesn't show that they're right.", "quantities": [{"quantity": "the threshold at 0 K of dissociative attachment, with the electron on what is lost, in eV", "methods_and_checks": ["A threshold is the least energy that an electron has to bring for the parts at rest, with no barrier or resonance calculated, and a negative one means that the step gives out energy. Single points in PySCF, in a triple-zeta basis with diffuse functions (quadruple zeta for CCSD(T)), on ωB97X-D3(BJ) structures, with a shared spin–orbit shift and, unless the value is vertical, zero-point energy. A member may never have been made. Each ion has the lowest form that any start reached. Other isomers weren't searched for, and may lie lower. Thresholds of attachment aren't checked against measurements."], "members": [{"member": "e⁻ + ZnMe(OAc) → ZnMe + OAc⁻ (X = Me)", "ωB97M-V": 1.39, "PBE0-D3(BJ)": 1.3, "r²SCAN-D4": 1.33, "B2GP-PLYP-D3(BJ)": 1.35, "CCSD(T)": 1.55}, {"member": "e⁻ + ZnCl(OAc) → ZnCl + OAc⁻ (X = Cl)", "ωB97M-V": 1.2, "PBE0-D3(BJ)": 1.11, "r²SCAN-D4": 1.15, "B2GP-PLYP-D3(BJ)": 1.16, "CCSD(T)": 1.4}, {"member": "e⁻ + Zn(OAc)2 → Zn(OAc) + OAc⁻ (X = OAc, acetato)", "ωB97M-V": 1.29, "PBE0-D3(BJ)": 1.2, "r²SCAN-D4": 1.22, "B2GP-PLYP-D3(BJ)": 1.24}], "agreement": {"margin": 0.05, "all methods": {"on_each_member's_sign": {"agree": 3, "disagree": 0}, "on_each_pair's_order": {"agree": 3, "disagree": 0}}, "PBE0-D3(BJ) against ωB97M-V": {"on_each_member's_sign": {"agree": 3, "disagree": 0}, "on_each_pair's_order": {"agree": 3, "disagree": 0}, "mean_difference": -0.09, "mean_absolute_difference_as_percent_of_the_mean_size": 7.0, "mean_absolute_difference_in_changes_between_members_as_percent_of_their_mean_size": 0.0}, "r²SCAN-D4 against ωB97M-V": {"on_each_member's_sign": {"agree": 3, "disagree": 0}, "on_each_pair's_order": {"agree": 3, "disagree": 0}, "mean_difference": -0.06, "mean_absolute_difference_as_percent_of_the_mean_size": 4.6, "mean_absolute_difference_in_changes_between_members_as_percent_of_their_mean_size": 10.5}, "B2GP-PLYP-D3(BJ) against ωB97M-V": {"on_each_member's_sign": {"agree": 3, "disagree": 0}, "on_each_pair's_order": {"agree": 3, "disagree": 0}, "mean_difference": -0.0433, "mean_absolute_difference_as_percent_of_the_mean_size": 3.4, "mean_absolute_difference_in_changes_between_members_as_percent_of_their_mean_size": 5.3}, "CCSD(T) against ωB97M-V": {"on_each_member's_sign": {"agree": 2, "disagree": 0}, "on_each_pair's_order": {"agree": 1, "disagree": 0}, "mean_difference": 0.18, "mean_absolute_difference_as_percent_of_the_mean_size": 13.9, "mean_absolute_difference_in_changes_between_members_as_percent_of_their_mean_size": 21.1}}}, {"quantity": "the threshold at 0 K of dissociative ionisation, in eV", "methods_and_checks": ["A threshold is the least energy that an electron has to bring for the parts at rest, with no barrier or resonance calculated, and a negative one means that the step gives out energy. Single points in PySCF, in a triple-zeta basis with diffuse functions (quadruple zeta for CCSD(T)), on ωB97X-D3(BJ) structures, with a shared spin–orbit shift and, unless the value is vertical, zero-point energy. A member may never have been made. Each ion has the lowest form that any start reached. Other isomers weren't searched for, and may lie lower. The check that follows covers only the members that are marked as within it. On 16 measured thresholds of dissociative ionisation (of halomethanes, three hydrides and three carbonyls), ωB97M-V is off by a mean of 0.25 eV (2.1%), which passes the limit of 3% that was set beforehand, as do its trends."], "members": [{"member": "e⁻ + ZnMe(OAc) → ZnMe⁺ + OAc + 2 e⁻ (X = Me)", "ωB97M-V": 11.87, "PBE0-D3(BJ)": 11.62, "r²SCAN-D4": 11.64, "B2GP-PLYP-D3(BJ)": 11.75, "CCSD(T)": 12.03}, {"member": "e⁻ + ZnCl(OAc) → ZnCl⁺ + OAc + 2 e⁻ (X = Cl)", "ωB97M-V": 13.3, "PBE0-D3(BJ)": 13.1, "r²SCAN-D4": 13.15, "B2GP-PLYP-D3(BJ)": 13.24, "CCSD(T)": 13.51}, {"member": "e⁻ + Zn(OAc)2 → Zn(OAc)⁺ + OAc + 2 e⁻ (X = OAc, acetato)", "ωB97M-V": 12.46, "PBE0-D3(BJ)": 12.21, "r²SCAN-D4": 12.18, "B2GP-PLYP-D3(BJ)": 12.38}], "agreement": {"margin": 0.05, "all methods": {"on_each_member's_sign": {"agree": 3, "disagree": 0}, "on_each_pair's_order": {"agree": 3, "disagree": 0}}, "PBE0-D3(BJ) against ωB97M-V": {"on_each_member's_sign": {"agree": 3, "disagree": 0}, "on_each_pair's_order": {"agree": 3, "disagree": 0}, "mean_difference": -0.233, "mean_absolute_difference_as_percent_of_the_mean_size": 1.9, "mean_absolute_difference_in_changes_between_members_as_percent_of_their_mean_size": 3.5}, "r²SCAN-D4 against ωB97M-V": {"on_each_member's_sign": {"agree": 3, "disagree": 0}, "on_each_pair's_order": {"agree": 3, "disagree": 0}, "mean_difference": -0.22, "mean_absolute_difference_as_percent_of_the_mean_size": 1.8, "mean_absolute_difference_in_changes_between_members_as_percent_of_their_mean_size": 9.1}, "B2GP-PLYP-D3(BJ) against ωB97M-V": {"on_each_member's_sign": {"agree": 3, "disagree": 0}, "on_each_pair's_order": {"agree": 3, "disagree": 0}, "mean_difference": -0.0867, "mean_absolute_difference_as_percent_of_the_mean_size": 0.7, "mean_absolute_difference_in_changes_between_members_as_percent_of_their_mean_size": 4.2}, "CCSD(T) against ωB97M-V": {"on_each_member's_sign": {"agree": 2, "disagree": 0}, "on_each_pair's_order": {"agree": 1, "disagree": 0}, "mean_difference": 0.185, "mean_absolute_difference_as_percent_of_the_mean_size": 1.5, "mean_absolute_difference_in_changes_between_members_as_percent_of_their_mean_size": 3.5}}}, {"quantity": "the threshold at 0 K of dissociative attachment, with the electron on what remains, in eV", "methods_and_checks": ["A threshold is the least energy that an electron has to bring for the parts at rest, with no barrier or resonance calculated, and a negative one means that the step gives out energy. Single points in PySCF, in a triple-zeta basis with diffuse functions (quadruple zeta for CCSD(T)), on ωB97X-D3(BJ) structures, with a shared spin–orbit shift and, unless the value is vertical, zero-point energy. A member may never have been made. Each ion has the lowest form that any start reached. Other isomers weren't searched for, and may lie lower. Thresholds of attachment aren't checked against measurements."], "members": [{"member": "e⁻ + ZnMe(OAc) → ZnMe⁻ + OAc (X = Me)", "ωB97M-V": 3.81, "PBE0-D3(BJ)": 3.56, "r²SCAN-D4": 3.47, "B2GP-PLYP-D3(BJ)": 3.75, "CCSD(T)": 3.94}, {"member": "e⁻ + ZnCl(OAc) → ZnCl⁻ + OAc (X = Cl)", "ωB97M-V": 2.27, "PBE0-D3(BJ)": 2.07, "r²SCAN-D4": 1.97, "B2GP-PLYP-D3(BJ)": 2.22, "CCSD(T)": 2.5}, {"member": "e⁻ + Zn(OAc)2 → Zn(OAc)⁻ (rearranged) + OAc (X = OAc, acetato)", "note": "Zn(OAc)⁻ has 1 stretched or broken Zn–O bond (3.13 Å). So this value isn't comparable with an intact ion's.", "ωB97M-V": 2.71, "PBE0-D3(BJ)": 2.48, "r²SCAN-D4": 2.41, "B2GP-PLYP-D3(BJ)": 2.62}], "agreement": {"margin": 0.05, "all methods": {"on_each_member's_sign": {"agree": 3, "disagree": 0}, "on_each_pair's_order": {"agree": 3, "disagree": 0}}, "PBE0-D3(BJ) against ωB97M-V": {"on_each_member's_sign": {"agree": 3, "disagree": 0}, "on_each_pair's_order": {"agree": 3, "disagree": 0}, "mean_difference": -0.227, "mean_absolute_difference_as_percent_of_the_mean_size": 7.7, "mean_absolute_difference_in_changes_between_members_as_percent_of_their_mean_size": 3.2}, "r²SCAN-D4 against ωB97M-V": {"on_each_member's_sign": {"agree": 3, "disagree": 0}, "on_each_pair's_order": {"agree": 3, "disagree": 0}, "mean_difference": -0.313, "mean_absolute_difference_as_percent_of_the_mean_size": 10.7, "mean_absolute_difference_in_changes_between_members_as_percent_of_their_mean_size": 2.6}, "B2GP-PLYP-D3(BJ) against ωB97M-V": {"on_each_member's_sign": {"agree": 3, "disagree": 0}, "on_each_pair's_order": {"agree": 3, "disagree": 0}, "mean_difference": -0.0667, "mean_absolute_difference_as_percent_of_the_mean_size": 2.3, "mean_absolute_difference_in_changes_between_members_as_percent_of_their_mean_size": 2.6}, "CCSD(T) against ωB97M-V": {"on_each_member's_sign": {"agree": 2, "disagree": 0}, "on_each_pair's_order": {"agree": 1, "disagree": 0}, "mean_difference": 0.18, "mean_absolute_difference_as_percent_of_the_mean_size": 5.9, "mean_absolute_difference_in_changes_between_members_as_percent_of_their_mean_size": 6.5}}}]}